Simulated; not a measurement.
{"formula": "Co3Al2Si3O12", "space_group": "Ia-3d", "property": "the elastic constants, and the bulk, shear and Young's moduli", "method": {"name": "small strains, starting from the crystal as relaxed in LDA", "program": "our DFT code", "run_in": "LDA", "as_run": ["Our DFT code strained the relaxed crystal, in LDA."], "in_general": "The cell is strained slightly along each independent direction, its atoms are relaxed, and the elastic constants are read from the stresses, in the ground state's own method and magnetic order. The moduli are Hill's means for a dense polycrystal at 0 K. They say how a perfect crystal gives at first, and nothing of when it yields or breaks. Our DFT code, VASP or ABINIT gives the forces and stresses, and our own scripts fit the constants to them. Outside our DFT code they also relax the atoms, and they correct VASP's stress for its cutoff."}, "notes": ["Our DFT code strained the relaxed crystal, in LDA."], "structure": {"cell": {"a": 11.287}, "sites": [["Co", "24c", 0.125, 0, 0.25], ["Al", "16a", 0, 0, 0], ["Si", "24d", 0.375, 0, 0.25], ["O", "96h", 0.033, 0.0542, 0.6527]], "relaxed_in": "LDA", "starting_structure": "a measured one from the Crystallography Open Database"}, "values": {"bulk_modulus_in_GPa": 197, "shear_modulus_in_GPa": 92, "Young's_modulus_in_GPa": 239}, "notes_on_the_results": {"notes": ["Elastic constants in GPa (atoms relaxed under strains of about 1%): C₁₁ = 324, C₁₂ = 134, C₄₄ = 90.5.", "A polycrystal, by Hill's mean: bulk modulus 197 GPa, shear modulus 92.3 GPa, Young's modulus 239 GPa, Poisson's ratio 0.30."]}, "run_times": {"this_calculation": ["Our DFT code, LDA relaxation in a fixed cell for the elastic constants, 3 runs (80 atoms, 7×7×7 k-mesh, spin-polarised): from 7.9 min (3 steps) to 2.0 h (8 steps) on 16 vCPUs, summing to 3.4 h."]}}